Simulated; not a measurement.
{"formula": "Sc8Ru2Pt", "space_group": "Imm2", "property": "plasma frequency and Fermi velocity", "method": {"name": "r²SCAN", "program": "The DFT code and BoltzTraP2 26.3.1", "known_error": "In our tests on 28 metals, its plasma frequencies missed the measured ones by 13% in the median and were mostly too high, most of all in the magnets Fe and FeSn, at 1.7 and 2.6 times the measured."}, "notes": ["BoltzTraP2 interpolated the bands from 408 irreducible k-points. The sums over the Fermi surface are at 300 K, without spin–orbit coupling. The plasma frequency is Drude's, unscreened. All electrons are taken to have one mean free path λ, which isn't calculated. Correlations that make electrons heavier are left out."], "values": {"plasma_frequency_eV": 1.7, "rms_fermi_velocity_1e5_m_per_s": 1.46, "resistivity_times_mean_free_path_1e-16_ohm_m2": 27.5, "lowest_plasma_frequency_eV": 1.12, "highest_plasma_frequency_eV": 2.39, "resistivity_times_mean_free_path_along_best_axis_1e-16_ohm_m2": 14.3, "resistivity_times_mean_free_path_along_worst_axis_1e-16_ohm_m2": 57.0}, "structure": {"cell": {"a": 4.728, "b": 14.651, "c": 6.421}, "sites": [["Sc", "2a", 0, 0, 0], ["Sc", "2b", 0, 0.5, 0.1977], ["Sc", "4d", 0, 0.1587, 0.6263], ["Sc", "4d", 0, 0.2085, 0.091], ["Sc", "4d", 0, 0.3908, 0.777], ["Ru", "4d", 0, 0.3301, 0.3938], ["Pt", "2a", 0, 0, 0.4084]], "relaxed_in": "r²SCAN", "starting_structure": "a calculated one from the Alexandria database"}, "ground_state": {"method": "r²SCAN", "program": "dft", "energy_above_hull_meV_per_atom": 26, "magnetic_order": "none"}, "notes_on_the_results": {"notes": ["The plasma frequency is 2.39 eV along a, 1.30 along b and 1.12 along c, with a root mean square of 1.70. On their own k-mesh, these sums have 1.04 states per eV and atom at the Fermi level.", "The resistivity times λ is 14.3 × 10⁻¹⁶ Ω m² along a, 46.5 along b and 57.0 along c, with a harmonic mean of 27.5."]}, "run_times": {"this_property": ["r²SCAN single point with band energies, 5 runs (11 atoms, 192 k-points): from 10 s (bands at 65 k-points) to 41 s (bands at 408 k-points) on 16 vCPUs, summing to 2.3 min.", "BoltzTraP2, band interpolation and Boltzmann transport, 3 runs (11 atoms, 7 bands): from 4 s (65 irreducible k-points) to 5 s (408 irreducible k-points) on 4 vCPUs (AMD EPYC), summing to 14 s.", "Together these used 37 vCPU-minutes."]}}